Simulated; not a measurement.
{"formula": "Fr4Np3Si4O17", "space_group": "C2/m", "property": "electric field gradients and quadrupole couplings", "method": {"name": "r²SCAN+U (U = 1 eV on Np)", "program": "dft", "known_error": "In our tests on 74 crystals, none a known magnet or with a U, 83 quadrupole couplings lay typically 10% from the measured ones, but small ones can be far off, and in four salts with nearly degenerate d orbitals Fe's Mössbauer splittings were mostly 1.6 to 3 times too large."}, "notes": ["The gradients are for atoms at rest. Vzz is the tensor's principal value of largest size. A coupling is the size of eQVzz/h, for the isotope's tabulated quadrupole moment Q (Stone, IAEA, INDC(NDS)-0833, 2021). A site's number counts its element's sites in the structure's order.", "Spin–orbit coupling is left out, which can move the gradients at and beside Np. In our tests it moved some heavy elements' by next to nothing, and Bi's in Bi₂Se₃ by over half.", "We haven't compared a gradient at Fr1 and Fr2 with measurement, so the known error doesn't cover it.", "The remaining notes are on the crystal's structure and ground state.", "Nearly all the compounds of Fr from which the hull is built are copies of like elements' compounds, so a missing competing phase is likelier than usual.", "The ground state's moments on neptunium are the spins alone, without the orbital moments that spin–orbit coupling brings. The real moments on neptunium, and their order, may be quite different, or they may vanish.", "r²SCAN+U can choose the wrong magnetic order, or give one to a crystal that really has none."], "caution": "Some of these results are doubtful; see the notes after them.", "values": {"sites": {"Fr1": {"Vzz_1e21_V_per_m2": 25.9, "asymmetry": 0.31}, "Fr2": {"Vzz_1e21_V_per_m2": -14.5, "asymmetry": 0.1}, "Np1": {"Vzz_1e21_V_per_m2": null}, "Np2": {"Vzz_1e21_V_per_m2": null}, "Si": {"Vzz_1e21_V_per_m2": 2.17, "asymmetry": 0.36}, "O1": {"Vzz_1e21_V_per_m2": 3.06, "asymmetry": 0.75, "Vzz_axis": "at 33° to its shortest bond (to Np)", "isotope": "17O", "quadrupole_coupling_size_MHz": 1.89, "highest_NQR_line_MHz": 0.522}, "O2": {"Vzz_1e21_V_per_m2": 3.2, "asymmetry": 0.12, "Vzz_axis": "towards a neighbouring Np", "isotope": "17O", "quadrupole_coupling_size_MHz": 1.98, "highest_NQR_line_MHz": 0.592}, "O3": {"Vzz_1e21_V_per_m2": 8.26, "asymmetry": 0.06, "Vzz_axis": "along b", "isotope": "17O", "quadrupole_coupling_size_MHz": 5.11, "highest_NQR_line_MHz": 1.53}, "O4": {"Vzz_1e21_V_per_m2": 5.17, "asymmetry": 0.02, "Vzz_axis": "towards a neighbouring Si", "isotope": "17O", "quadrupole_coupling_size_MHz": 3.2, "highest_NQR_line_MHz": 0.961}, "O5": {"Vzz_1e21_V_per_m2": 4.94, "asymmetry": 0.17, "Vzz_axis": "at 12° to its shortest bond (to Si)", "isotope": "17O", "quadrupole_coupling_size_MHz": 3.06, "highest_NQR_line_MHz": 0.911}, "O6": {"Vzz_1e21_V_per_m2": 4.97, "asymmetry": 0.18, "isotope": "17O", "quadrupole_coupling_size_MHz": 3.08, "highest_NQR_line_MHz": 0.917}}}, "structure": {"cell": {"a": 11.59, "b": 7.607, "c": 11.909, "beta": 106.33}, "sites": [["Fr", "4i", 0.3207, 0, 0.4805], ["Fr", "4i", 0.3516, 0, 0.0785], ["Np", "2a", 0, 0, 0], ["Np", "4i", 0.0502, 0, 0.6856], ["Si", "8j", 0.1591, 0.2948, 0.2331], ["O", "2c", 0, 0, 0.5], ["O", "4i", 0.0884, 0, 0.8781], ["O", "4i", 0.3874, 0, 0.7838], ["O", "8j", 0.0899, 0.2012, 0.319], ["O", "8j", 0.1234, 0.2033, 0.1052], ["O", "8j", 0.1963, 0.2002, 0.7052]], "relaxed_in": "r²SCAN+U (U = 1 eV on Np)", "starting_structure": "a guess, made by putting other elements into another crystal's structure, with its cell estimated from like compounds, by learned potentials and a fit to DFT's volumes"}, "ground_state": {"method": "r²SCAN+U", "program": "dft", "energy_above_hull_meV_per_atom": 0, "magnetic_order": "ferrimagnetic", "kind_of_order_is_decided_in_this_method": false}, "notes_on_the_results": {"notes": ["In 10²¹ V/m², Vzz comes out as +20.5 (asymmetry 0.98) at Np1 and −17.4 (asymmetry 0.57) at Np2. That isn't given as a value, since the f shell may be partly filled, and this calculation can't be relied on for which of its orbitals are filled.", "By Löwdin's projections, O3's p orbital along the axis of Vzz holds 1.60 electrons, and the two across it 1.82 each on average; O4's p orbital along the axis of Vzz holds 1.60 electrons, and the two across it 1.76 each on average; O6's p orbital along the axis of Vzz holds 1.60 electrons, and the two across it 1.75 each on average. These counts move charge from anions to cations, so they compare only between sites with like neighbours, and to about 0.03 electron. In our tests such counts followed large changes of a gradient, but not always those of about 10%.", "The gradients are those of the magnetic state, whose order, uneven filling of the orbitals or slight distortion can give a site a gradient or an asymmetry that the structure's symmetry forbids. Where it makes a site's atoms differ, the largest is given. Vzz runs from +4.99 to +5.17 at O4 and from +1.98 to +2.17 at Si. An NQR line leaves out the hyperfine field of that order, which would split it.", "Where the asymmetry is near 1, Vzz's sign and axis say little.", "The remaining notes are on the crystal's structure and ground state.", "The magnetic order is undecided, since the lowest states are too close to rank with confidence.", "An order of the f orbitals strains the crystal by up to 0.2% and shifts atoms by up to 0.04 Å, which is averaged out in the structure that is given.", "The electrons with a U may settle in several states, and this is the lowest that a search found in this cell."]}, "run_times": {"this_property": ["r²SCAN+U single point with electric field gradients (28 atoms, 96 k-points, spin-polarised): 3.6 min on 16 vCPUs (Intel Xeon).", "r²SCAN+U single point (28 atoms, 96 k-points, spin-polarised): 6.6 min on 16 vCPUs (Intel Xeon).", "Together these used 2.7 vCPU-hours."]}}